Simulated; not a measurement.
{"formula": "InCrF6", "space_group": "R-3", "property": "magnetocrystalline anisotropy and orbital moments", "method": {"name": "r²SCAN with spin–orbit coupling, in the projected form, by second variation", "program": "dft", "known_error": "On insulators with first-row d³ or high-spin d⁵ ions in our tests, it missed the measured anisotropy by up to 0.35 meV per magnetic atom. On eight of those in the DFT code, second variation missed by up to 0.13 meV, which was half of that crystal's measured value, and gave the wrong sign for one with a tiny anisotropy. r²SCAN has no unique form for spins that can tilt. On 60 random magnets with small cells, in the DFT code but with older PAW data and coarser k-meshes, the spin–orbit part in its multicollinear form, which we trust less, differed from the projected form's by a median of 21%, and had the other sign for 6. In the projected form, second variation came within 10% of self-consistent runs for 56 of the 58 of those that had both."}, "notes": ["These values belong to the calculated collinear order, which may well not be the real one, and another order would have others.", "The anisotropy is for 0 K, and includes the dipolar energy. We haven't tested the orbital moments against measurements.", "The remaining notes are on the crystal's structure and ground state.", "In our tests on five chlorides and bromides, the gap in r²SCAN with a U was up to 1.5 eV too narrow. We have tested no fluoride, whose gap may be several eV too narrow.", "r²SCAN+U can choose the wrong magnetic order, or give one to a crystal that really has none."], "caution": "Some of these results are doubtful; see the notes after them.", "structure": {"cell": {"a": 5.101, "c": 13.919}, "sites": [["In", "3a", 0, 0, 0], ["Cr", "3b", 0, 0, 0.5], ["F", "18f", 0.0171, 0.3747, 0.2466]], "relaxed_in": "r²SCAN+U (U = 1 eV on Cr)", "starting_structure": "a calculated one, made by putting other elements into a structure from the Materials Project or the Crystallography Open Database and relaxing it with the learned potential PET-OMat"}, "values": {"anisotropy_constant_MJ_per_m3": -0.027, "anisotropy_energy_meV_per_magnetic_atom": -0.018, "easy_plane_at_right_angles_to": "c", "direction_is_clear_of_the_known_error": false, "spin_magnetisation_T": 0.33, "orbital_moments_μB": {"spins along c": {"Cr": -0.027}, "spins along a": {"Cr": -0.027}}}, "ground_state": {"method": "r²SCAN+U", "program": "dft", "energy_above_hull_meV_per_atom": 0, "magnetic_order": "ferromagnetic", "kind_of_order_is_decided_in_this_method": false}, "notes_on_the_results": {"notes": ["Spin–orbit coupling is added to the collinear state by second variation. In r²SCAN the spin moments within atomic spheres are Cr 2.40 μB. This calculation leaves out the U, so its moments and gap differ from the ground state's. Without spin–orbit coupling, and on a rough k-mesh, the gap is about 3.2 eV.", "The spins come out lying in the plane at right angles to c. Along c they cost 0.0177 meV per magnetic atom more, so K = −0.0272 MJ/m³. K is less than semilocal functionals usually miss by in an insulator, so which direction is easier isn't settled.", "In meV per magnetic atom, the energy along a less that along c is made of −0.0155 from spin–orbit coupling in second variation and −0.0022 from the dipolar fields between the atoms (without a sample's shape). Half the change in each element's spin–orbit energy is In −0.0007, Cr −0.0144, F −0.0005. That splits what two elements cause together equally between them, and would add up to the first part if second order were exact.", "Orbital moments are means over a site's atoms, projected on orthogonalised (Löwdin) atomic orbitals, in second variation, and positive where parallel to the atom's spin.", "The anisotropy field 2|K|/M would be 0.204 T, but no field, magnetic hardness or energy product is given as a value, since K's sign isn't settled.", "The dipolar part is summed over the spin density of the run without spin–orbit coupling. It leaves out each atom's field on itself, taking an atom to be all the points that lie nearest to it. With touching spheres as the atoms, it would be −0.0030 meV per magnetic atom, in place of −0.0022.", "In its projected form, r²SCAN sees the spin density only along the direction that is being tested, so a tilt of the spins away from that direction has no exchange field.", "The finest k-mesh has 784 points, with a smearing of 0.05 eV. The directions are compared by their free energies at that smearing. The PAW data and the cutoff, of 627 eV, are the defaults of the DFT code.", "The remaining notes are on the crystal's structure and ground state.", "The magnetic order is undecided, since the lowest states are too close to rank with confidence.", "The gap depends on the order: in r²SCAN+U and on the same k-points, another state, with opposed spins and no net moment, has a gap that is 0.21 eV wider."]}, "run_times": {"this_property": ["r²SCAN single point (8 atoms, 98 k-points, spin-polarised): 9 s on 4 vCPUs (Intel Xeon).", "NumPy and SciPy, dipolar sum over the spin density: 4 s on 4 vCPUs (Intel Xeon).", "r²SCAN single point with force-theorem magnetic anisotropy, continued from the converged state, 2 runs (8 atoms, 98 k-points, spin-polarised): 18 s and 55 s (784-point k-mesh for the non-self-consistent bands) on 4 vCPUs (Intel Xeon).", "Together these used 5.7 vCPU-minutes."]}}